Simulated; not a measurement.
{"formula": "BiInV2O8", "space_group": "P-3m1", "property": "electric field gradients and quadrupole couplings", "method": {"name": "r²SCAN", "program": "dft", "known_error": "In our tests on 74 crystals, 83 quadrupole couplings of various elements lay typically 10% from the measured ones, and within 25% four times in five, though small ones can be far off."}, "notes": ["The gradients are for atoms at rest. Vzz is the tensor's principal value of largest size. A coupling is the size of eQVzz/h, for the isotope's tabulated quadrupole moment Q (Stone, IAEA, INDC(NDS)-0833, 2021, and for Bi arXiv:2503.19488). A site's number counts its element's sites in the structure's order. The gradients are calculated with harder PAW data than usual, which can change the gradients at elements other than Bi by about a tenth.", "Spin–orbit coupling is left out, which can move the gradients at and beside Bi and In. In our tests it moved some heavy elements' by next to nothing, and Bi's in Bi₂Se₃ by over half.", "The remaining notes are on the crystal's structure and ground state.", "With spin–orbit coupling a gap in r²SCAN is usually too narrow, so it needn't be nearer the real one than the gap without."], "caution": "Some of these results are doubtful; see the notes after them.", "structure": {"cell": {"a": 5.658, "c": 6.529}, "sites": [["Bi", "1a", 0, 0, 0], ["In", "1b", 0, 0, 0.5], ["V", "2d", "1/3", "2/3", 0.2037], ["O", "2d", "1/3", "2/3", 0.9563], ["O", "6i", 0.1618, 0.8382, 0.278]], "relaxed_in": "r²SCAN", "starting_structure": "a calculated one from the Alexandria database"}, "values": {"sites": {"Bi": {"Vzz_1e21_V_per_m2": -32.0, "asymmetry": 0.0, "Vzz_axis": "along c", "isotope": "209Bi", "quadrupole_coupling_size_MHz": 326, "highest_NQR_line_MHz": 54.4}, "In": {"Vzz_1e21_V_per_m2": -8.08, "asymmetry": 0.0, "isotope": "115In", "quadrupole_coupling_size_MHz": 151, "highest_NQR_line_MHz": 25.1}, "V": {"Vzz_1e21_V_per_m2": 1.23, "asymmetry": 0.0, "isotope": "51V", "quadrupole_coupling_size_MHz": 1.55, "highest_NQR_line_MHz": 0.332}, "O1": {"Vzz_1e21_V_per_m2": -0.33, "asymmetry": 0.0, "isotope": "17O", "quadrupole_coupling_size_MHz": 0.202, "highest_NQR_line_MHz": 0.061}, "O2": {"Vzz_1e21_V_per_m2": 3.95, "asymmetry": 1.0, "isotope": "17O", "quadrupole_coupling_size_MHz": 2.45, "highest_NQR_line_MHz": 0.648}}}, "ground_state": {"method": "r²SCAN", "program": "dft", "energy_above_hull_meV_per_atom": 87, "magnetic_order": "none"}, "notes_on_the_results": {"notes": ["By Löwdin's projections, Bi's p orbital along the axis of Vzz holds 0.51 electrons, and the two across it 0.44 each on average. These counts move charge from anions to cations, so they compare only between sites with like neighbours, and to about 0.03 electron. In our tests an imbalance of under 0.2 electron followed the gradient poorly.", "Where the asymmetry is near 1, Vzz's sign and axis say little.", "The remaining notes are on the crystal's structure and ground state.", "Without spin–orbit coupling, a wide gap in r²SCAN of an oxide of Bi is typically within about 10% of the measured edge of absorption."]}, "run_times": {"this_property": ["r²SCAN single point with electric field gradients (12 atoms, 288 k-points, 800 eV cutoff): 16 s on 4 vCPUs (AMD EPYC).", "r²SCAN single point (12 atoms, 288 k-points): 14 s on 4 vCPUs (AMD EPYC).", "Together these used 2.0 vCPU-minutes."]}}